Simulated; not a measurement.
{"formula": "KSrPO4", "space_group": "Pnma", "property": "band gap", "method": {"name": "HSE06, without phonons or spin–orbit coupling, but for the values that name the coupling", "program": "dft"}, "structure": {"cell": {"a": 7.347, "b": 5.549, "c": 9.631}, "sites": [["K", "4c", 0.1571, 0.25, 0.085], ["Sr", "4c", 0.4964, 0.25, 0.8035], ["P", "4c", 0.2279, 0.25, 0.4173], ["O", "4c", 0.0184, 0.25, 0.4237], ["O", "4c", 0.3059, 0.25, 0.5671], ["O", "8d", 0.207, 0.5215, 0.8402]], "relaxed_in": "r²SCAN", "starting_structure": "a measured one from the Crystallography Open Database"}, "values": {"band_gap_eV": 7.1, "gap_type": "direct", "valence_top_at": "Γ", "conduction_bottom_at": "Γ", "least_direct_gap_eV": 7.1, "band_gap_with_spin_orbit_eV": 7.1}, "ground_state": {"method": "r²SCAN", "program": "dft", "energy_above_hull_meV_per_atom": 0, "band_gap_eV": 6.09, "magnetic_order": "none"}, "notes_on_the_results": {"notes": ["Spin–orbit coupling doesn't change the gap in r²SCAN on this structure, and so is taken not to change HSE06's."], "on_the_method": {"known_error": "In our tests on 19 crystals other than halides to which it gave over 6 eV, HSE06 missed the measured gap, mostly an edge of absorption, by 0.65 eV on average, and was usually too narrow."}}, "run_times": {"this_property": ["HSE06 single point with band energies (28 atoms, 18 k-points, bands at 7 k-points): 33 s on 16 vCPUs (AMD EPYC).", "r²SCAN+SOC single point with band energies (28 atoms, 24 k-points, with a search for the band edges over many further k-points): 23 s on 16 vCPUs (AMD EPYC).", "Together these used 15 vCPU-minutes.", "Of these, the runs added for a study of the band edges with spin–orbit coupling (methods run: r²SCAN+SOC) used 6.1 vCPU-minutes.", "A calculation may also rest on runs that weren't added for it."]}}